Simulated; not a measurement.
{"formula": "Zn2SiO4", "space_group": "I-42d", "property": "elastic stiffness", "method": {"name": "r²SCAN, from the stresses under strains of about 1% with the atoms relaxed, at 0 K", "program": "dft", "known_error": "In our tests of r²SCAN on semiconductors and insulators without moments, the bulk modulus was typically 6% from the measured one (167 crystals), and the shear modulus 4%, mostly too high (57)."}, "notes": ["The constants are the independent ones, in Voigt's notation, with x along a and y in the plane of a and b.", "The first three moduli are a polycrystal's, as Hill's means of Reuss's and Voigt's bounds, and they give the sound speeds and the Debye temperature. The hydrostatic bulk modulus is a single crystal's, in the limit of zero pressure. The minimum conductivity is Cahill's estimate of what vibrations alone would carry in the same solid fully disordered, at high temperature, and isn't the crystal's.", "An elastically stable crystal can still have unstable vibrations.", "The remaining notes are on the crystal's structure and ground state.", "The measured crystal that matches it was made under high pressure, and may be only metastable at normal pressure.", "A real form can lie above another if it is made at high pressure or temperature. DFT can also misrank two forms, as r²SCAN puts rutile above anatase, and hcp Co above bcc.", "The gap in r²SCAN is typically 20 to 30% too narrow, by our tests."], "caution": "The crystal's structure or ground state is in some doubt; see the notes after the results.", "structure": {"cell": {"a": 7.013, "c": 6.442}, "sites": [["Zn", "8d", 0.3438, 0.25, 0.125], ["Si", "4a", 0, 0, 0], ["O", "16e", 0.0151, 0.693, 0.3921]], "relaxed_in": "r²SCAN", "starting_structure": "a measured one from the Crystallography Open Database"}, "values": {"bulk_modulus_GPa": 149, "shear_modulus_GPa": 46.7, "young_modulus_GPa": 127, "poisson_ratio": 0.36, "elastically_stable": true, "elastic_constants_GPa": {"C11": 186, "C12": 130, "C13": 130, "C33": 192, "C44": 71.9, "C66": 51.3}, "density_g_per_cm3": 4.67, "hydrostatic_bulk_modulus_GPa": 149, "bulk_modulus_bounds_GPa": [149, 149], "shear_modulus_bounds_GPa": [42.8, 50.6], "universal_anisotropy_index": 0.9, "bulk_over_shear_modulus": 3.2, "young_moduli_along_x_y_z_GPa": [79.9, 79.9, 84.2], "linear_compressibilities_along_x_y_z_per_TPa": [2.31, 2.31, 2.07], "longitudinal_sound_speed_km_per_s": 6.73, "transverse_sound_speed_km_per_s": 3.16, "mean_sound_speed_km_per_s": 3.56, "debye_temperature_K": 472, "minimum_lattice_thermal_conductivity_W_per_m_K": 1.4}, "measured": ["Measured on Zn2SiO4 (willemite, R-3): Debye temperature 815 K (298 K, calorimetric, effective value from heat capacity at room temperature).", "Measured on Zn2SiO4 (willemite, R-3): density 3.9 g/cm³.", "Measured on Zn2SiO4 (willemite, R-3): density 4 g/cm³ (specific gravity)."], "ground_state": {"method": "r²SCAN", "program": "dft", "energy_above_hull_meV_per_atom": 15, "magnetic_order": "none"}, "notes_on_the_results": {"notes": ["The remaining notes are on the crystal's structure and ground state.", "The crystal lies 15 meV per atom above another structure of this formula, a measured one (COD 9007627) in space group R-3."]}, "run_times": {"this_property": ["r²SCAN relaxation in a fixed cell for the elastic constants, 4 runs (14 atoms, 5×5×5 k-mesh, 5 steps): 45 s to 2.4 min each on 4 vCPUs (Intel Xeon), summing to 5.3 min.", "r²SCAN relaxation in a fixed cell for the elastic constants (14 atoms, 5×5×5 k-mesh, 1 step): 2 s on one H100 GPU.", "Together these used 21 vCPU-minutes and 2 s of an H100."]}}